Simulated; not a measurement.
{"formula": "Cu10In7", "space_group": "C2/m", "property": "relaxed structure and formation energy", "method": {"name": "r²SCAN", "program": "dft", "known_error": "On alloys and other crystals with few anions or none in our tests, it missed measured formation enthalpies by 0.05 eV per atom and volumes by 1.5% on average. Its competing phases and elements may have used one too. Put on one zero, their energies agreed within 0.13 meV per atom in nine of ten, but about one magnetic run in fifty ended in another state."}, "notes": ["A learned potential took the relaxation's first steps, and DFT finished it. No distortion of lower symmetry was looked for, except any that an order of spins or orbitals brings, so the crystal may be unstable against one.", "The hull is built from a list of measured and predicted phases of these elements, in the same method. Most of those were relaxed by a learned potential and then loosely by DFT, which in a few left the potential's cell as it was.", "In our tests the cohesive energies of 22 transition metals missed by 0.4 eV per atom on average, and a compound carries its elements' errors in proportion.", "The states at the Fermi level are averaged over about 0.1 eV.", "A label such as Cu1 counts that element's sites, in the structure's order.", "The formation energy is relative to fcc Cu and tetragonal In.", "Our list of phases has no other structure of this formula, so none was compared."], "structure": {"cell": {"a": 13.801, "b": 11.847, "c": 6.697, "beta": 90.87}, "sites": [["Cu", "4e", 0.25, 0.25, 0], ["Cu", "4h", 0, 0.1107, 0.5], ["Cu", "4i", 0.0487, 0, 0.1668], ["Cu", "4i", 0.3515, 0, 0.3928], ["Cu", "8j", 0.0949, 0.3872, 0.9388], ["Cu", "8j", 0.1073, 0.11, 0.8469], ["Cu", "8j", 0.2045, 0.3865, 0.2746], ["In", "4i", 0.1665, 0, 0.4995], ["In", "4i", 0.2371, 0, 0.0665], ["In", "4i", 0.4647, 0, 0.7185], ["In", "8j", 0.0683, 0.2257, 0.1962], ["In", "8j", 0.1551, 0.2752, 0.6137]], "relaxed_in": "r²SCAN", "before_relaxation": {"source": "a calculated one from the Materials Project", "space_group": "C2/m", "cell": {"a": 13.811, "b": 11.855, "c": 6.697, "beta": 90.91}, "sites": [["Cu", "4e", 0.25, 0.25, 0], ["Cu", "4h", 0, 0.1118, 0.5], ["Cu", "4i", 0.0489, 0, 0.1669], ["Cu", "4i", 0.3507, 0, 0.3917], ["Cu", "8j", 0.0945, 0.3875, 0.9398], ["Cu", "8j", 0.1067, 0.1109, 0.8477], ["Cu", "8j", 0.2051, 0.3869, 0.2753], ["In", "4i", 0.1659, 0, 0.4992], ["In", "4i", 0.2369, 0, 0.0654], ["In", "4i", 0.4648, 0, 0.7174], ["In", "8j", 0.0688, 0.2259, 0.1968], ["In", "8j", 0.1556, 0.2756, 0.6144]]}}, "values": {"formation_energy_eV_per_atom": -0.051, "energy_above_hull_meV_per_atom": 0, "cohesive_energy_eV_per_atom": 3.33, "band_gap_eV": 0.0, "states_at_fermi_level_per_eV_per_atom": 0.22, "unenhanced_sommerfeld_coefficient_mJ_per_K2_per_mol_of_atoms": 0.51, "density_g_per_cm3": 8.73, "volume_Å3_per_atom": 16.1, "magnetic_order": "none", "dimensions_of_bonding": 3, "is_polar": false, "nearest_neighbours_Å": {"Cu–Cu": 2.52, "Cu–In": 2.59}, "neighbours": {"Cu1": "6 Cu (2 at 2.53, 2 at 2.71 and 2 at 2.76 Å) and 6 In (2 at 2.86, 2 at 2.90 and 2 at 3.00 Å)", "Cu2": "5 Cu (1 at 2.62, 2 at 2.68 and 2 at 2.74 Å) and 6 In (2 at 2.64, 2 at 2.65 and 2 at 2.99 Å)", "Cu3": "7 Cu at 2.52 to 2.68 Å and 4 In (2 at 2.69, 1 at 2.70 and 1 at 2.74 Å)", "Cu4": "6 In (5 at 2.66 and 1 at 2.68 Å) and 4 Cu (2 at 2.70 and 2 at 2.72 Å)", "Cu5": "6 In at 2.60 to 3.08 Å and 5 Cu at 2.67 to 2.76 Å", "Cu6": "6 Cu at 2.52 to 2.76 Å and 5 In at 2.59 to 2.80 Å", "Cu7": "5 Cu at 2.53 to 2.73 Å and 6 In at 2.68 to 2.82 Å", "In1 and In3": "8 Cu at 2.65 to 2.80 Å and 3 In at 3.07 to 3.35 Å", "In2": "10 Cu at 2.64 to 3.00 Å and 1 In at 3.07 Å", "In4": "8 Cu at 2.60 to 3.08 Å and 4 In at 3.08 to 3.40 Å", "In5": "7 Cu at 2.59 to 2.99 Å and 4 In at 3.08 to 3.40 Å"}, "lowest_mixture_of_other_formulas": [{"formula": "CuIn", "space_group": "P6/mmm", "share_of_atoms": 0.824, "formation_energy_eV_per_atom": -0.061, "structure_is_from": "Alexandria"}, {"formula": "Cu", "share_of_atoms": 0.176}], "energy_above_that_mixture_meV_per_atom": -1}, "notes_on_the_results": {"notes": ["The relaxed crystal is itself among the listed phases, one from the Materials Project, and the Materials Project or the COD lists a sample in its space group.", "No lower state came from starting with parallel spins."]}, "run_times": {"relaxation_and_ground_state": ["The learned potential PET-MAD, first guess at the structure, which DFT may not use (34 atoms): 19 s on 4 vCPUs (AMD EPYC).", "r²SCAN single point, 5 runs (34 atoms): from 19 s (64 k-points, light settings) to 56 s (180 k-points) on 16 vCPUs (AMD EPYC), summing to 2.8 min.", "r²SCAN relaxation (34 atoms, 75 k-points, 4 steps): 37 s on 16 vCPUs (AMD EPYC).", "r²SCAN single point with band energies (34 atoms, 90 k-points, bands at 132 k-points): 71 s on 16 vCPUs (AMD EPYC).", "Together these used 74 vCPU-minutes."]}}